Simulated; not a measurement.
{"title": "F₂ breaking the Ge–Ge back bond of (*Ge)₂GeF₂, on Si₀.₅Ge₀.₅(100)-(2×1), with one F on each dimer atom (after 1 F₂)", "sort": "cleavage of a back bond", "process": "chemical etching, by neutral molecules or atoms in a vacuum, with no ions, light or solvent", "equation": "(*Ge)₂GeF₂ + F₂(g) → (*Ge)GeF₃ + *GeF", "notation": "A star marks an atom that is bound to the rest of the solid, a dot a dangling bond, and (g) one molecule or atom in the gas.", "surface": "Si₀.₅Ge₀.₅(100)-(2×1), with one F on each dimer atom. It was made from the H-ended face, with F in place of each H. The surface had already been through (*Ge)₂(*SiF)GeF + F₂(g) → (*Ge)₂GeF₂ + *SiF₂. Each earlier step gave the lowest such product that a search found, whatever its barrier.", "molecules": ["F₂, fluorine"], "series": [{"series": "A molecule breaks one of a surface atom's bonds (the proton's relay: none; the surface: Si₀.₅Ge₀.₅(100)-(2×1), with one F on each dimer atom; the site: 1; the bond: to *Ge (a back bond); the atom's end groups: F₂; the atom's bonds to the solid: 2; the earlier steps: 1 × F₂)", "what_changes": "the etchant", "here": "F₂"}, {"series": "A molecule breaks one of a surface atom's bonds (the etchant: F₂; the proton's relay: none; the atom's end groups: F₂; the atom's bonds to the solid: 2; the earlier steps: 1 × F₂; the kind of bond: one to the solid)", "what_changes": "the surface and its site, and where an atom has unlike bonds the one that breaks", "here": "Si₀.₅Ge₀.₅(100)-(2×1), with one F on each dimer atom; site 1; (*Ge)₂GeF₂; bond to *Ge (a back bond)"}, {"series": "A molecule breaks one of a surface atom's bonds (the etchant: F₂; the proton's relay: none; the surface: Si₀.₅Ge₀.₅(100)-(2×1), with one F on each dimer atom; the site: 1; the atom's end groups at first: F; the kind of bond: one to the solid; the earlier steps' gas: F₂)", "what_changes": "the number of earlier steps on that atom, and where an atom has unlike bonds the one that breaks", "here": "1, (*Ge)₂GeF₂, bond to *Ge (a back bond)"}, {"series": "A molecule breaks one of a surface atom's bonds (the etchant: X₂; the proton's relay: none; the surface: Si₀.₅Ge₀.₅(100)-(2×1), with one X on each dimer atom; the site: atom 52, (*Ge)₂GeX₂; the bond: to *Ge (a back bond); the atom's end groups: X₂; the atom's bonds to the solid: 2; the earlier steps: 1 × X₂)", "what_changes": "the halogen X", "here": "F"}], "method": {"slab": "The slab was cut from the bulk crystal, with 7 atomic layers and an H-capped back. The lowest 2 layers and their H are held. For this record DFT relaxed all but the 32 held atoms of the slab's 82 (Ge₂₈Si₂₈H₁₆F₁₀), in a periodic cell of 11.07 by 11.07 Å at 90° (1.22 nm²) that is 25 Å high.", "dft": "Plane-wave PAW DFT, with a cutoff of 570 eV (around which the plane waves fade out), a 2×2 mesh of k-points shifted from Γ by 0.5 and 0.5 of a step, Gaussian smearing of 0.01 eV and a dipole correction. Each gas is one molecule in a box, at the same cutoff. Structures were converged on r²SCAN+rVV10's own forces, to 0.03 eV/Å unless a doubt says otherwise, by our optimiser, in which a learned potential only chooses the next point. Each energy is then a single point with a search for lower electronic states, magnetic ones included. The values in HSE06-D3(BJ), rev-vdW-DF2, RPBE and ωB97M-V are such single points on r²SCAN+rVV10's structures, and not those methods' own minima or saddles. RPBE has no dispersion term, so can put a state that dispersion binds, as it does a large adsorbed molecule, far too high.", "search": "Paths were searched with the potential PET-MAD (PET-MAD-S 1.6, learned from r²SCAN without spin), with D3(BJ) added. From 2 choices of reacting atoms it relaxed 80 poses with the bonds half made, tried to climb from 16 of them to saddles, and drove the bonds from 26 other starts, and found 1 path. One of the lowest paths was then tried in DFT. A path, or another reaction altogether, may exist. Beside those counts, a second search from 40 new starts, with another learned potential, offered DFT no further path. Paths that begin after some other reaction were refused. That was so for 16 of the first search's tries, so another reaction may come first. Products with no other broken bond were also sought from every side of the bond. In a further try DFT led the etchant to the bond along 1 open line, which PET-MAD had helped to choose. On a line, one of the etchant's atoms was held near points 0.2 Å apart while the rest relaxed roughly, and was then let go. Saddles were sought freely from the humps of any line that ended as asked. Of 1 start, none gave the step's new bonds with no other change, and 1 took the etchant to another atom or bond.", "zero_point_terms": "They are harmonic, from the vibrations of 11 atoms at and around the reacting bonds, with all the others held.", "warnings": "The optimiser's points go through the program's interface for dynamics, which can warn of a trajectory's energy whenever the search jumps to an unrelated structure. A real change of electronic state at a given structure shows against its single point, and is then listed as a doubt."}, "known_errors": ["Where 17 saddles from the same search were set against experiments, mostly for small molecules on silicon and metals, r²SCAN+rVV10's energy from the gas was off by 0.38 eV on average (70% of their mean size), and too low in 16. Against seven measured activation energies of eliminations from silanes, halodisilanes and germanes in the gas, r²SCAN+rVV10 with zero-point terms was off by 0.18 eV on average (8%), and missed our mark on the changes between like reactions (0.28 eV off, or about 100% of their mean size). On those molecules ωB97M-V (7%) and CCSD(T) (5%) met our marks. The highest step of one atom's removal didn't predict the measured activation energies of eight whole etches of Si and SiO₂, and missed our mark. Three of those, all by halogens or their atoms, had a stage for which no path to a stable product was found, and the other five were off by 0.8 eV on average (about 80%).", "In a random 44 steps with a whole barrier, a harder search from another seed moved that by a mean 0.04 eV (3%), and lowered no highest saddle by over 0.05 eV, but in two it found only a barrier 0.3 or 0.5 eV (5 or 48%) higher. Of eight with a partial or stray path, it lowered one by 1.05 eV (75% of those barriers' mean). Of 11 with no barrier, it gave a saddle in one. ", "Energies are electronic ones, extrapolated to no smearing, with no zero-point, thermal or entropy terms and no spin–orbit coupling. They hold for this slab and coverage, and the slab's size wasn't varied for this case.", "A surface that earlier steps prepared may not be in its lowest form. "], "doubts": ["In this step both of the molecule's halves form new bonds. A step in which one atom is taken and the rest escapes as a radical wasn't searched, and may be easier.", "The alloy is one random arrangement, with each layer half Ge and every dimer Si–Ge, whereas Ge gathers at a real face."], "reacting_bonds": {"mechanism_searched": "The reacting Ge atom gains F, and the Ge atom from which it parts gains F.", "where_the_product's_search_began": "directly", "bonds_to_form": ["Ge52–F83", "Ge45–F84"], "bonds_to_break": ["F83–F84", "Ge52–Ge45"]}, "outcome": "No path for this step was found, so the barrier is unknown. The search ended thus: “A fragment took another site first.” The product is the lowest that a separate search with the potential found, relaxed by DFT. That was the first search's, and a lower one was then found.", "values": [{"quantity": "barrier", "definition": "No path was found.", "eV": null}, {"quantity": "adsorption energy", "definition": "The energy of the adsorbed complex less that of the reactants apart. It's negative where the gas binds, before it reacts. Only places near the reacting sites were searched.", "eV": {"r²SCAN+rVV10": -0.2, "HSE06-D3(BJ)": 0.01, "rev-vdW-DF2": -0.09, "RPBE": 0.24, "ωB97M-V": -0.09}, "agreement": "The slab's 4 methods with dispersion lie on both sides of zero, and span 0.21 eV, or 105% of r²SCAN+rVV10's value. RPBE, without dispersion, has the opposite sign to r²SCAN+rVV10.", "zero_point_term_to_add_eV": {"r²SCAN+rVV10": 0.03}}, {"quantity": "reaction energy", "definition": "The energy of the surface after the step less that of the reactants apart. It's negative where the step releases energy.", "eV": {"r²SCAN+rVV10": -6.1, "HSE06-D3(BJ)": -5.75, "rev-vdW-DF2": -5.7, "RPBE": -5.03, "ωB97M-V": -6.15}, "agreement": "The slab's 4 methods with dispersion agree on the sign, and span 0.45 eV, or 7% of r²SCAN+rVV10's value. RPBE, without dispersion, has the same sign as r²SCAN+rVV10.", "zero_point_term_to_add_eV": {"r²SCAN+rVV10": 0.05}}, {"quantity": "reaction energy to the lowest product found", "definition": "The same equation's energy, to the lowest product of a separate search over sites and conformers, which a learned potential proposed and DFT relaxed. No path to that product was calculated. This case's series take this value. Its route or site: directly. In it Ge44 is bonded to F84, Si51, Ge36 and Ge39; Ge52 is bonded to F81, F76, F83, F84 and Ge45; F83 is bonded to Ge52; F84 is bonded to Ge44 and Ge52.", "eV": {"r²SCAN+rVV10": -6.23, "HSE06-D3(BJ)": -5.89, "rev-vdW-DF2": -5.81, "RPBE": -5.2, "ωB97M-V": -6.24}, "agreement": "The slab's 4 methods with dispersion agree on the sign, and span 0.43 eV, or 7% of r²SCAN+rVV10's value. RPBE, without dispersion, has the same sign as r²SCAN+rVV10."}], "states": {"about": "All of these are r²SCAN+rVV10's, unless a key names another method. An atom's number is its place in the cell, and a bonded neighbour is any atom within about 1.3 times the sum of the covalent radii, which at a saddle can be a mere contact. Energies count from the surface before the step, with any arriving gas far away. Bader's charges are left out where their basins were doubtful, and on a slab with covalent bonds between like atoms, where their signs can mislead. Löwdin's are on another scale, and are too positive by the electrons that their orbitals miss, as their mean shows. A slab's gap and edges are those of the whole thin slab at its k-points, surface states and underside included, so they aren't the material's own. Those points omit Γ, so they can overstate even the slab's gap, and serve only to compare states. Where a molecule has no bound empty level, its LUMO is a state of its box. The dipole is the whole cell's, and is positive where its positive end is on top.", "in_order": [{"state": "the surface before the step", "is": "a minimum", "lengths_Å": {"Ge52–Ge45": 2.44}, "bonded_neighbours_Å": {"Ge45": "Si53 2.38, Si37 2.41, Si40 2.43, Ge52 2.44", "Ge52": "F81 1.72, F76 1.77, Ge44 2.43, Ge45 2.44"}, "loewdin_charges_e": {"Ge45": -0.16, "Ge52": 1.08, "mean of all atoms": 0.04}, "gap_eV": {"r²SCAN+rVV10": 1.47, "HSE06-D3(BJ)": 1.89}, "band_edges_from_the_vacuum_eV": {"r²SCAN+rVV10": {"highest_filled": -7.02, "lowest_empty": -5.55}, "HSE06-D3(BJ)": {"highest_filled": -7.37, "lowest_empty": -5.48}}, "dipole_e_Å": -1.4}, {"state": "the arriving gas", "is": "a molecule of F₂", "lengths_Å": {"F83–F84": 1.4}, "bonded_neighbours_Å": {"F83": "F84 1.40", "F84": "F83 1.40"}, "loewdin_charges_e": {"F83": 0.02, "F84": 0.02, "mean of all atoms": 0.02}, "homo_lumo_gap_eV": {"r²SCAN+rVV10": 4.73, "HSE06-D3(BJ)": 7.19}}, {"state": "the adsorbed complex", "is": "a minimum off the path, the lowest that was found with the gas whole, which may lie at another site", "energy_eV": -0.2, "lengths_Å": {"F83–F84": 1.41, "F84–F80": 2.34, "F83–Ge52": 3.03}, "bonded_neighbours_Å": {"Ge52": "F81 1.72, F76 1.77, Ge44 2.42, Ge45 2.44", "F80": "Ge56 1.75", "F83": "F84 1.41", "F84": "F83 1.41"}, "loewdin_charges_e": {"Ge52": 1.07, "F80": -0.45, "F83": 0.01, "F84": 0.01, "mean of all atoms": 0.04}, "gap_eV": {"r²SCAN+rVV10": 1.31, "HSE06-D3(BJ)": 1.89}, "dipole_e_Å": -1.4}, {"state": "the surface after the step", "is": "a minimum", "energy_eV": -6.1, "lengths_Å": {"Ge52–F83": 1.77, "Ge45–F84": 1.84, "F83–F84": 2.49, "Ge52–Ge45": 3.58}, "bonded_neighbours_Å": {"Ge45": "F84 1.84, Si40 2.39, Si53 2.40, Si37 2.43", "Ge52": "F76 1.70, F81 1.76, F83 1.77, F84 2.21, Ge44 2.42", "F83": "Ge52 1.77", "F84": "Ge45 1.84, Ge52 2.21"}, "loewdin_charges_e": {"Ge45": 0.41, "Ge52": 1.48, "F83": -0.48, "F84": -0.46, "mean of all atoms": 0.04}, "gap_eV": {"r²SCAN+rVV10": 1.62, "HSE06-D3(BJ)": 2.04}, "band_edges_from_the_vacuum_eV": {"r²SCAN+rVV10": {"highest_filled": -7.25, "lowest_empty": -5.64}, "HSE06-D3(BJ)": {"highest_filled": -7.61, "lowest_empty": -5.57}}, "dipole_e_Å": -1.52, "other_bonds_since_the_reactants": "Ge52–F84 formed"}]}, "structures": {"about": "Positions in Å of the reacting groups and the atoms that hold them, with the vacuum along +z. The minima and saddles are r²SCAN+rVV10's. The slab is periodic in its plane, so two bonded atoms may be printed a cell apart.", "the surface before the step": "Si37 8.25 5.52 12.41; Si40 11.12 2.78 12.54; Ge44 6.80 1.35 13.94; Ge45 9.71 4.26 13.85; Ge52 8.46 2.63 15.17; Si53 10.55 6.06 15.17; F76 9.72 1.40 15.32; F81 8.22 2.97 16.83", "the surface after the step": "Si37 8.22 5.48 12.46; Si40 11.21 2.78 12.43; Ge44 6.74 1.27 13.92; Ge45 9.87 4.26 13.75; Ge52 7.41 2.65 15.79; Si53 10.54 6.04 15.19; F76 8.40 2.32 17.13; F81 5.83 2.79 16.55; F83 7.57 4.38 15.44; F84 9.34 2.79 14.72"}, "run_times": ["r²SCAN+rVV10 relaxation, with the learned potential PET-MAD choosing the steps, 12 runs (80 to 84 atoms): 39 to 278 s each on 16 vCPUs (AMD EPYC, Intel Xeon).", "r²SCAN+rVV10 single point, with a search for lower electronic states, 15 runs (80 to 84 atoms): 64 to 272 s each on 16 vCPUs (AMD EPYC, Intel Xeon).", "search for the lowest product with the learned potential PET-MAD and D3(BJ), 2 runs (82 to 84 atoms): 290 to 400 s each on 16 vCPUs (AMD EPYC).", "r²SCAN+rVV10 relaxation of a molecule in the DFT code, with the learned potential PET-MAD choosing the steps (2 atoms): 16 s on 8 vCPUs (AMD EPYC).", "r²SCAN+rVV10 single point of a molecule in the DFT code, with a search for lower electronic states (2 atoms): 18 s on 8 vCPUs (AMD EPYC).", "relaxations with the learned potential PET-MAD and D3(BJ) (82 atoms): 154 s on 8 vCPUs (AMD EPYC).", "search for the step's paths with the learned potential PET-MAD and D3(BJ), 2 runs (84 atoms): 1,186 to 4,456 s each on 16 vCPUs (AMD EPYC).", "starts for a second search with the learned potential PET-MAD and D3(BJ), 2 runs (84 atoms): 257 to 282 s each on 8 vCPUs (AMD EPYC).", "searches for saddles and their ends with a learned potential, and not DFT, 2 runs (84 atoms): 181 to 279 s each on one shared H100.", "r²SCAN+rVV10 search for saddles and their ends in the DFT code, with the learned potential PET-MAD choosing the steps, 2 runs (84 atoms): 3,602 to 9,418 s each on 16 vCPUs (AMD EPYC).", "rev-vdW-DF2 single point of a molecule in the DFT code, with a search for lower electronic states (2 atoms): 8 s on 8 vCPUs (AMD EPYC).", "RPBE single point of a molecule in the DFT code, with a search for lower electronic states (2 atoms): 5 s on 8 vCPUs (AMD EPYC).", "HSE06-D3(BJ) single point of a molecule in the DFT code, with a search for lower electronic states (2 atoms): 14 s on 8 vCPUs (AMD EPYC).", "ωB97M-V single point of a molecule in the DFT code, with a search for lower electronic states (2 atoms): 33 s on 8 vCPUs (AMD EPYC).", "rev-vdW-DF2 single point, with a search for lower electronic states, 5 runs (82 to 84 atoms): 65 to 246 s each on 16 vCPUs (AMD EPYC, Intel Xeon).", "RPBE single point, with a search for lower electronic states, 5 runs (82 to 84 atoms): 74 to 116 s each on 16 vCPUs (AMD EPYC, Intel Xeon).", "HSE06-D3(BJ) single point, with a search for lower electronic states, 4 runs (82 to 84 atoms): 19 to 24 s each on one H200.", "ωB97M-V single point, with a search for lower electronic states, 3 runs (82 to 84 atoms): 54 to 58 s each on one H200.", "r²SCAN+rVV10 force constants by finite differences in the DFT code, 7 runs (82 to 84 atoms): 933 to 1,608 s each on 16 vCPUs (AMD EPYC 9755).", "r²SCAN+rVV10 force constants by finite differences in the DFT code (2 atoms): 20 s on 8 vCPUs (AMD EPYC).", "rev-vdW-DF2 single points on 3 structures in the DFT code, with a search for lower electronic states (84 atoms): 276 s on 16 vCPUs (AMD EPYC).", "RPBE single points on 3 structures in the DFT code, with a search for lower electronic states (84 atoms): 236 s on 16 vCPUs (AMD EPYC).", "HSE06-D3(BJ) single points on 3 structures in the DFT code, with a search for lower electronic states (84 atoms): 57 s on one H200.", "search for open lines to the bond with the learned potential PET-MAD and D3(BJ) (84 atoms): 438 s on 16 vCPUs (Intel Xeon).", "r²SCAN+rVV10 search for a direct attack in the DFT code, with the learned potential PET-MAD choosing the steps (84 atoms): 856 s on 16 vCPUs (AMD EPYC).", "search for an intact product with the learned potential PET-MAD and D3(BJ) (84 atoms): 489 s on 16 vCPUs (AMD EPYC).", "HSE06-D3(BJ) single point, with a search for lower electronic states (84 atoms): 590 s on 16 vCPUs (AMD EPYC).", "ωB97M-V single point, with a search for lower electronic states (84 atoms): 4,413 s on 16 vCPUs (Intel Xeon)."]}